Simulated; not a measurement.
{"formula": "Nb3Au", "space_group": "Cmmm", "property": "orbital make-up of the electronic states", "method": {"name": "r²SCAN, with Löwdin's projections of the states", "program": "our DFT code", "known_error": "In our tests on 61 crystals, our DFT code and VASP agreed within 0.05 eV on a centre and 1 point on a share nine times in ten, but another choice of orbitals often changes a share by 10 to 60% of itself, and typically moves a centre by 0.1 eV, or by 0.3 for an early metal's d and 0.7 for a metal's p."}, "notes": ["Our DFT code projects the states on free atoms' orbitals, made orthogonal by Löwdin's method, and our own script averages over energy, so counts and shares are approximate.", "A shell's centre is the mean energy of the middle 80% of its filled states, over all its element's atoms, and its marks are the means around their 10% and 90% points. Its count includes its share of the bonds, so a formally empty shell has one too.", "Energies are from the Fermi level, and states are counted down to −12 eV, or −17 for Nb 4d. A shell may have gaps between its marks, so its centre is a mean and needn't be a level. Weight in a distant band can pull a mark far out, and the centre too.", "Densities of states are of both spins, and are converged to about 5%, except beside narrow peaks and in dips. Those at the Fermi level are averaged over about 0.1 eV, so beside a steep edge they take in its tail.", "The rest of the states lies in shells that aren't named, such as most elements' outer s, or in no orbital, as between the atoms. Most metals' empty p shells aren't projected on, so their neighbours' counts and shares take in part of that weight.", "These states are calculated without spin–orbit coupling, which would split Au 5d."], "values": {"filled_shells": {"Nb 4d": {"electrons_per_atom": 4.3, "centre_eV": -1.79, "lower_mark_eV": -4.0, "upper_mark_eV": -0.4}, "Au 5d": {"electrons_per_atom": 9.6, "centre_eV": -5.19, "lower_mark_eV": -6.5, "upper_mark_eV": -3.0}}, "states_at_the_fermi_level_per_eV_per_atom": 0.71, "mean_states_per_eV_per_atom_in_ranges_from_the_fermi_level": {"−1.5 to 0 eV": 1.11, "−0.3 to 0 eV": 0.78, "0 to 0.3 eV": 0.61, "0 to 1.5 eV": 0.63}, "shares_at_the_fermi_level_percent": {"Nb 4d": 75, "Au 5d": 5, "the rest": 20}, "states_at_the_fermi_level_per_eV_per_atom_of_its_element": {"Nb 4d": 0.71, "Au 5d": 0.15}}, "structure": {"cell": {"a": 3.468, "b": 4.384, "c": 9.318}, "sites": [["Nb", "2a", 0, 0, 0], ["Nb", "4l", 0, 0.5, 0.2518], ["Au", "2d", 0, 0, 0.5]], "relaxed_in": "r²SCAN", "starting_structure": "a calculated one from the Alexandria database"}, "ground_state": {"method": "r²SCAN", "program": "our DFT code", "energy_above_hull_meV_per_atom": 26, "magnetic_order": "none"}, "notes_on_the_results": {"notes": ["Within 1.5 eV of the Fermi level the density of states, per eV and atom and averaged over about 0.1 eV, is highest (1.37) at −1.40 eV. Within 1.5 eV of the Fermi level it is lowest (0.48) at the upper end of that range.", "The remaining notes are on the crystal's structure and ground state.", "Another structure of this formula, a measured one (COD 1510254) in space group Pm-3n, lies 20 meV per atom below the crystal."]}, "run_times": {"this_property": ["Our DFT code, r²SCAN single point with density of states (4 atoms, 676 k-points, 4,032-point k-mesh for the density of states): 62 s on 4 vCPUs (Intel Xeon)."]}}